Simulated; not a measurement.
{"formula": "K2CuMnCl5", "space_group": "Cmc2_1", "property": "magnetic ordering temperature, exchange couplings and magnons", "method": {"name": "r²SCAN+U+rVV10 (U = 1.7 eV on Mn) fit to collinear orders' energies, with a classical Monte Carlo", "program": "The DFT code and UppASD 6.0.2", "known_error": "On oxides and fluorides with a U it was mostly too low, and came within a quarter of the measured ordering temperature for 7 of 9 in our first test but only 1 of 11 in a second, where it gave 0.1 to 2 times the measured one, and it was far too high for a ferromagnetic iodide."}, "notes": ["These values belong to the calculated collinear order, which may well not be the real one, and another order would have others.", "The couplings are from the energies of collinear orders, with the relaxed crystal held. 15 runs were made, in cells of up to 72 atoms. The k-meshes have 24 to 80 points.", "The model leaves out anisotropy, which can hold a collinear order against a small gain.", "The Curie–Weiss temperature is much rougher than an ordering temperature, and can have the wrong sign where couplings compete.", "A coupling's neighbours are the number of such pairs that an atom of its first site has, on average.", "With the same couplings, quantum spins S would have mean-field and Curie–Weiss temperatures (S + 1)/S times as large as these classical ones.", "With a U the couplings and magnons may still be too strong. Classical spins order too low, which can hide that in the temperature.", "The remaining notes are on the crystal's structure and ground state.", "r²SCAN binds monovalent Cu in halides too weakly against divalent Cu and the metal, by 0.3 to 0.5 eV for each Cu atom in our tests against measurement. So it makes the real CuCl, CuBr and CuI unstable, and halides with less Cu too stable.", "In our tests on five chlorides and bromides, the gap in r²SCAN with a U was up to 1.5 eV too narrow.", "r²SCAN+U+rVV10 can choose the wrong magnetic order, or give one to a crystal that really has none."], "caution": "Some of these results are doubtful; see the notes after them.", "values": {"neel_temperature_K": null, "mean_field_temperature_K": null, "curie_weiss_temperature_K": 0.55, "model_keeps_the_order": false, "magnon_bandwidth_meV": null, "mean_spins_with_what_they_induce_μB": {"Mn": 5.0}, "chief_couplings": [{"pair": "Mn–Mn", "distance_Å": 3.9, "neighbours": 2, "spins": "parallel", "J_meV": 0.25}, {"pair": "Mn–Mn", "distance_Å": 6.71, "neighbours": 4, "spins": "opposed", "J_meV": 0.01}, {"pair": "Mn–Mn", "distance_Å": 7.8, "neighbours": 2, "spins": "parallel", "J_meV": -0.09}, {"pair": "Mn–Mn", "distance_Å": 8.68, "neighbours": 4, "spins": "opposed", "J_meV": -0.04}, {"pair": "Mn–Mn", "distance_Å": 9.07, "neighbours": 4, "spins": "parallel", "J_meV": -0.01}]}, "structure": {"cell": {"a": 3.898, "b": 17.725, "c": 12.458}, "sites": [["K", "4a", 0, 0.1143, 0], ["K", "4a", 0, 0.1287, 0.3762], ["Cu", "4a", 0, 0.4531, 0.247], ["Mn", "4a", 0, 0.2061, 0.6748], ["Cl", "4a", 0, 0.0612, 0.6542], ["Cl", "4a", 0, 0.2907, 0.0384], ["Cl", "4a", 0, 0.3054, 0.314], ["Cl", "4a", 0, 0.345, 0.6857], ["Cl", "4a", 0, 0.5012, 0.4114]], "relaxed_in": "r²SCAN+U+rVV10 (U = 1.7 eV on Mn)", "starting_structure": "a calculated one from the Alexandria database"}, "ground_state": {"method": "r²SCAN+U+rVV10", "program": "dft", "energy_above_hull_meV_per_atom": 17, "magnetic_order": "antiferromagnetic", "kind_of_order_is_decided_in_this_method": false}, "notes_on_the_results": {"notes": ["They are fitted to E = −Σ J e·e over pairs of unit vectors, so a positive J favours parallel spins. There are 5 couplings, out to 9.1 Å, which take in those of longer bonds. The fit misses the energies by 0.00 meV per spin, where those energies span 0.60 meV per spin. One of the orders lies 0.05 meV per spin below the calculated order.", "All of one atom's couplings add up to: Mn +0.40 meV. In such a sum each counts as positive where it favours this order. In the model, parallel spins lie 0.13 meV per spin above this order, with the structure held.", "Cooled in UppASD, the model ends in another collinear order, 0.06 meV per spin below this order. That gain is 22.4% of the cooled state's energy. In that state the Mn–Mn pairs at 9.07 Å that are parallel in this order have a mean cosine of −1.00.", "In a classical Monte Carlo (UppASD) the cooled state orders at 0.95 K, against 2.0 K in mean field. Since that state isn't the collinear order that was calculated, neither of its temperatures is given as a value. The order's stiffness depends on distant couplings, which stand in for all longer ones, so the Monte Carlo's figure is rough.", "The remaining notes are on the crystal's structure and ground state.", "The magnetic order is undecided, since the lowest states are too close to rank with confidence.", "The gap depends on the order: in r²SCAN+U+rVV10 and on the same k-points, another state, with a net moment of 5.0 μB per formula unit, has a gap that is 0.07 eV narrower."]}, "run_times": {"this_property": ["r²SCAN+U+rVV10 single point, 9 runs (spin-polarised): from 2.7 min (18 atoms, 80 k-points) to 36 min (36 atoms, 40 k-points) on 4 vCPUs (Intel Xeon), summing to 91 min.", "r²SCAN+U+rVV10 single point, 6 runs (spin-polarised): from 48 s (54 atoms, 24 k-points) to 7.1 min (72 atoms, 24 k-points) on 16 vCPUs (Intel Xeon), summing to 17 min.", "UppASD, classical Heisenberg Monte Carlo temperature scan with the model's ground state (2 spins and 16 couplings per cell, supercells of some thousands of spins): 33 s on 16 vCPUs (AMD EPYC).", "Together these used 11 vCPU-hours."]}}